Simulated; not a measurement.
{"formula": "BaCaMgAsP", "space_group": "Cmc2_1", "property": "point defect", "of": {"defect": "P vacancy"}, "method": {"name": "DD-RSH-CAM supercell at one k-point, with the atoms held where r²SCAN+rVV10 left them after a search in PBEsol, and corrected for its size", "program": "VASP 6.6.1, with our DFT code for the band gap and the permittivities, and pydefect 0.10.1 for the correction", "known_error": "Seven anion vacancies' levels were 0.2 eV from measured ones on average."}, "notes": ["Charges from +3 to +1 were calculated, in a supercell of 50 atoms whose images lie 11.3 Å apart. There, at one mean-value k-point, away from Γ, VASP relaxed six defect structures with PBEsol, and then, with r²SCAN+rVV10, the best at each charge that the defect held. A relaxation stops, often at its first step in the second functional, once it is predicted to gain under 4 meV more in the first or 8 meV in the second, and that gain is counted. One that runs out of steps may have up to 50 meV left. The size correction (after Kumagai and Oba) uses a static permittivity of 14.7 to 17.4 by axis.", "A shallow level's depth isn't the hybrid's own, since the model takes its mass and permittivity from the study in r²SCAN."], "caution": "Some of these results are doubtful; see the notes after them.", "values": {"host_band_gap_eV": 1.46, "stable_charges": [2, 1, 0], "further_charges_may_be_stable": true, "transition_levels": [{"charges": "+2/+1", "above_valence_band_eV": 0.32, "below_conduction_band_eV": 1.14}, {"charges": "+1/0", "above_valence_band_eV": 1.45, "below_conduction_band_eV": 0.02, "kind": "shallow donor"}]}, "structure": {"cell": {"a": 4.394, "b": 17.381, "c": 7.118}, "sites": [["Ba", "4a", 0, 0.2018, 0], ["Ca", "4a", 0, 0.0287, 0.309], ["Mg", "4a", 0, 0.4066, 0.1412], ["As", "4a", 0, 0.4443, 0.5171], ["P", "4a", 0, 0.1613, 0.5511]], "relaxed_in": "r²SCAN+rVV10", "starting_structure": "a calculated one from the Open Quantum Materials Database"}, "ground_state": {"method": "r²SCAN+rVV10", "program": "our DFT code", "energy_above_hull_meV_per_atom": 4, "magnetic_order": "none"}, "notes_on_the_results": {"notes": ["VASP then ran DD-RSH-CAM on two of the defect's structures and on the perfect cell, with the atoms held. Those are the states that were stable in r²SCAN or might become so, and the hybrid hasn't tested any other charge. The valence-band top is the perfect cell's highest level, moved by r²SCAN's step from its k-point to the true top, and the gap of 1.5 eV is DD-RSH-CAM's by our DFT code. DD-RSH-CAM's share of exact exchange falls from 100% at short range to 13% at long range, which is the inverse of the crystal's electronic permittivity, and is half way between at 0.4 Å.", "As the Fermi level rises through the gap, the defect's charge goes from +2 to +1, then 0. (+2/+1) lies 0.32 eV above the valence-band top and 1.14 eV below the conduction-band bottom. (+1/0) is shallow: no supercell had that charge, and a hydrogen-like model with a calculated band mass of 0.36 free-electron masses binds it by roughly 0.019 eV. No negative state was found to be stable in the gap.", "Counting from the valence-band top, the study from r²SCAN+rVV10's energies, in HSE06's gap of 1.3 eV, has (+2/+1) at 0.22 eV; (+1/0) shallow, about 0.019 eV from the conduction-band bottom by a hydrogen-like model. That puts (+2/+1) 1.09 eV below HSE06's conduction-band bottom.", "At a charge of +2, with one unpaired electron, its 2 nearest Mg (at first 2.57 Å away) move about 0.2 Å outwards, and its nearest Ca (at first 2.88 Å away) moves about 0.2 Å outwards. At a charge of +1, its 2 nearest Mg (at first 2.57 Å away) move about 0.05 Å inwards, and its nearest Ca (at first 2.88 Å away) moves about 0.1 Å outwards.", "No run was made at a charge of 0, so a deeper state there isn't ruled out. No run was made at a negative charge, since the search stops where PBEsol shows no level of the defect's own for more electrons, so such a state isn't ruled out.", "The remaining notes are on the crystal's structure and ground state.", "At its size, the gap in r²SCAN+rVV10 is typically 20 to 40% too narrow, by our tests, and can be under half the real one."]}, "run_times": {"this_property": ["Our DFT code, r²SCAN DFPT permittivity and Born charges with their ground state (10 atoms, 120 k-points, further k-points of its own for the field's response): 30 s on 16 vCPUs (AMD EPYC).", "Our DFT code, RPA@r²SCAN dielectric matrix at one q-point with its ground state (10 atoms, 4 k-points, 1,134 empty bands, 150 eV screening cutoff): 48 s on 16 vCPUs (Intel Xeon).", "Our DFT code, DD-RSH-CAM single point (10 atoms, 48 k-points): 71 s on 16 vCPUs (Intel Xeon).", "Our DFT code, DD-RSH-CAM's screened stand-in single point with band energies (10 atoms, 48 k-points, bands at 3 k-points): 1.8 min on 16 vCPUs (Intel Xeon).", "Our DFT code, r²SCAN single point, 2 runs (10 atoms): 15 s (40 k-points) and 27 s (162 k-points) on 4 vCPUs (AMD EPYC).", "Our DFT code, r²SCAN single point with band energies, 2 runs (10 atoms, 40 k-points): 12 s (bands at 8 k-points) and 29 s (bands at 63 k-points) on 4 vCPUs (AMD EPYC).", "Our DFT code, HSE06 single point with band energies (10 atoms, 48 k-points, bands at 2 k-points): 2.2 min on 16 vCPUs (Intel Xeon).", "Our DFT code, r²SCAN single point with band energies (10 atoms, 80 k-points, bands at 4 k-points): 15 s on 4 vCPUs (Intel Xeon).", "Our DFT code, r²SCAN DFPT Γ-point phonons, permittivity and Born charges with their ground state (10 atoms, 120 k-points, further k-points of its own for the field's response): 2.9 min on 16 vCPUs (Intel Xeon).", "pydefect, finite-size charge corrections, 11 runs: 2 to 3 s each on 4 vCPUs, summing to 25 s.", "Its runs, timed or not, include those on the perfect crystal, and the semilocal search for the defect's structures."]}}